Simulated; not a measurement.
{"formula": "AlPO4·2H2O", "space_group": "P2_1/c", "property": "surface energy and band edges", "of": {"face": "(0 0 1)", "termination": "half a plane of H, with O at 0.17 Å, H at 0.25 Å, O at 0.65 Å, O at 1.41 Å, PH at 1.52 Å, AlO at 1.66 Å, O at 1.79 Å, H at 1.92 Å, O at 2.00 Å and OH at 2.25 Å beneath it as cut"}, "method": {"name": "r²SCAN on a slab, with HSE06 for the band edges that are marked so", "program": "dft", "known_error": "In our tests on ten faces, ionisation energies were on average 0.4 eV off in HSE06 and 0.8 in r²SCAN, and up to 1.1 and 1.7 too low (MgO), and seven faces' affinities 0.3 and 0.4 eV off on average, and up to 0.9 and 1.2; the surface energy is untested."}, "notes": ["The band edges are the crystal's own, and leave out the face's states in the gap.", "The cut leaves half of one plane on each side, and a face that ends in a whole plane can have very different values.", "The slab is bare and stoichiometric. A learned potential (PET-OMat) chose its cut and starting positions, from which r²SCAN relaxed it, with its middle held. A reconstruction may have been missed.", "The remaining notes are on the crystal's structure and ground state.", "The gap in r²SCAN is typically 20 to 30% too narrow, by our tests."], "caution": "Some of these results are doubtful; see the notes after them.", "values": {"surface_energy_J_per_m2": 0.44, "ionisation_energy_eV": 8.18, "electron_affinity_eV": 1.79, "ionisation_energy_hse06_eV": 9.05, "electron_affinity_hse06_eV": 1.43, "gap_at_face_eV": 5.81, "filled_surface_states_above_valence_top_eV": 0.58, "tensile_surface_stress_averaged_over_directions_N_per_m": 1.1, "outer_atoms_move_out_from_slab_middle_A": {"H": -0.09}}, "structure": {"cell": {"a": 5.167, "b": 9.56, "c": 9.816, "beta": 121}, "sites": [["Al", "4e", 0.102, 0.1769, 0.1971], ["H", "4e", 0.1158, 0.04, 0.7721], ["H", "4e", 0.2944, 0.1657, 0.5004], ["H", "4e", 0.394, 0.5638, 0.322], ["H", "4e", 0.4364, 0.6698, 0.0292], ["P", "4e", 0.2733, 0.6446, 0.682], ["O", "4e", 0.09, 0.6754, 0.7625], ["O", "4e", 0.1296, 0.7163, 0.5193], ["O", "4e", 0.189, 0.557, 0.3044], ["O", "4e", 0.2837, 0.0155, 0.1674], ["O", "4e", 0.3522, 0.1422, 0.4228], ["O", "4e", 0.4053, 0.2027, 0.7124]], "relaxed_in": "r²SCAN", "starting_structure": "a measured one from the Crystallography Open Database", "slab": {"atoms": 144, "thickness_A": 25.2, "surface_cell": {"a": 5.17, "b": 9.56, "gamma": 90.0}}}, "ground_state": {"method": "r²SCAN", "program": "dft", "energy_above_hull_meV_per_atom": 0, "magnetic_order": "none"}, "notes_on_the_results": {"notes": ["The gap is wider than any in our tests, so the band edges may be off by more than in those.", "The cut breaks 4.0 Al–O (1.86 Å) bonds per nm², besides 4.0 H···O (1.89 Å) hydrogen bonds, for the two new faces together.", "Another cut of this face gives 0.44 J/m²."]}, "run_times": {"this_property": ["The learned potential PET-OMat, first guess at the structure, which DFT may not use (48 atoms): 29 s on 4 vCPUs (AMD EPYC).", "The learned potential PET-OMat, screening and relaxations of candidate slabs, 5 runs: from 9 s (at most 128 atoms) to 29 min (at most 200 atoms, 10 faces) on 16 vCPUs (AMD EPYC), summing to 52 min.", "r²SCAN relaxation in a fixed cell, 8 runs (cell with vacuum): from 28 s (96 atoms, 8 k-points, 8 steps) to 2.2 min (144 atoms, 8 k-points, 8 steps) on 16 vCPUs, summing to 8.0 min.", "r²SCAN single point, 15 runs: from 5 s (48 atoms, 36 k-points) to 2.8 min (192 atoms, 9 k-points, cell with vacuum) on 16 vCPUs, summing to 8.9 min.", "r²SCAN single point with band energies, 5 runs: from 14 s (48 atoms, 24 k-points, bands at 1 k-point) to 1.8 min (192 atoms, 9 k-points, bands at 14 k-points, cell with vacuum) on 16 vCPUs, summing to 6.0 min.", "r²SCAN single point with band energies (48 atoms, 12 k-points, bands at 1 k-point): 15 s on 4 vCPUs (AMD EPYC).", "HSE06 single point, 5 runs: from 13 s (48 atoms, 12 k-points) to 5.0 min (144 atoms, 4 k-points, cell with vacuum) on 16 vCPUs, summing to 10 min.", "Together these used 23 vCPU-hours.", "These runs were for 4 cuts of its faces together."]}}